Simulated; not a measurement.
{"formula": "V2O5", "space_group": "C2/m", "property": "electric field gradients and quadrupole couplings", "method": {"name": "r²SCAN", "program": "dft", "known_error": "In our tests on 74 crystals, 83 quadrupole couplings of various elements lay typically 10% from the measured ones, and within 25% four times in five, though small ones can be far off."}, "notes": ["The gradients are for atoms at rest. Vzz is the tensor's principal value of largest size. A coupling is the size of eQVzz/h, for the isotope's tabulated quadrupole moment Q (Stone, IAEA, INDC(NDS)-0833, 2021). A site's number counts its element's sites in the structure's order.", "The remaining notes are on the crystal's structure and ground state.", "In our tests on thirteen oxides of pentavalent V, the gap in r²SCAN was from 13% narrower than the measured one to 30% wider, and more often wider."], "caution": "Some of these results are doubtful; see the notes after them.", "values": {"sites": {"V": {"Vzz_1e21_V_per_m2": -1.18, "asymmetry": 0.65, "Vzz_axis": "at 38° to its shortest bond (to O)", "isotope": "51V", "quadrupole_coupling_size_MHz": 1.49, "highest_NQR_line_MHz": 0.305}, "O1": {"Vzz_1e21_V_per_m2": -6.85, "asymmetry": 0.16, "isotope": "17O", "quadrupole_coupling_size_MHz": 4.24, "highest_NQR_line_MHz": 1.27}, "O2": {"Vzz_1e21_V_per_m2": 1.1, "asymmetry": 0.8, "isotope": "17O", "quadrupole_coupling_size_MHz": 0.681, "highest_NQR_line_MHz": 0.186}, "O3": {"Vzz_1e21_V_per_m2": -5.23, "asymmetry": 0.71, "isotope": "17O", "quadrupole_coupling_size_MHz": 3.24, "highest_NQR_line_MHz": 0.899}}}, "measured": ["Measured on V2O5 (Pmmn): field gradient asymmetry 0.04 (for V, by nuclear magnetic resonance, on a single crystal).", "Measured on V2O5 (Pmmn): quadrupole coupling 0.805 MHz (for V, for ⁵¹V, by nuclear magnetic resonance, on a single crystal)."], "structure": {"cell": {"a": 11.46, "b": 3.545, "c": 4.395, "beta": 90.1}, "sites": [["V", "4i", 0.1483, 0, 0.1108], ["O", "2a", 0, 0, 0], ["O", "4i", 0.1456, 0, 0.4688], ["O", "4i", 0.3186, 0, -0.0035]], "relaxed_in": "r²SCAN", "starting_structure": "a calculated one from the Open Quantum Materials Database"}, "ground_state": {"method": "r²SCAN", "program": "dft", "energy_above_hull_meV_per_atom": 13, "magnetic_order": "none"}, "notes_on_the_results": {"notes": ["By Löwdin's projections, V's d orbitals hold 3.20 electrons, and dxy + dx²−y² − (dxz + dyz)/2 − dz² is −0.18, with z along the axis of Vzz. These counts move charge from anions to cations, so they compare only between sites with like neighbours, and to about 0.03 electron. A positive imbalance makes Vzz more positive, but uneven p orbitals, which aren't counted, often outweigh it.", "Where the asymmetry is near 1, Vzz's sign and axis say little.", "The remaining notes are on the crystal's structure and ground state.", "The crystal lies 13 meV per atom above another structure of this formula, one from our own calculations in space group P4/n."]}, "run_times": {"this_property": ["r²SCAN single point with electric field gradients (7 atoms, 480 k-points): 9 s on 4 vCPUs (AMD EPYC).", "r²SCAN single point (7 atoms, 480 k-points): 12 s on 4 vCPUs (AMD EPYC).", "Together these used 84 vCPU-seconds."]}}